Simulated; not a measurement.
{"formula": "Cs4La3NpS8", "space_group": "R-3m", "property": "electric field gradients and quadrupole couplings", "method": {"name": "r²SCAN+rVV10", "program": "dft", "known_error": "In our tests on 74 crystals, none a known magnet or with a U, 83 quadrupole couplings lay typically 10% from the measured ones, but small ones can be far off, and in four salts with nearly degenerate d orbitals Fe's Mössbauer splittings were mostly 1.6 to 3 times too large."}, "notes": ["The gradients are for atoms at rest. Vzz is the tensor's principal value of largest size. A coupling is the size of eQVzz/h, for the isotope's tabulated quadrupole moment Q (Stone, IAEA, INDC(NDS)-0833, 2021). A site's number counts its element's sites in the structure's order.", "Spin–orbit coupling is left out, which can move the gradients at and beside Np. In our tests it moved some heavy elements' by next to nothing, and Bi's in Bi₂Se₃ by over half.", "The gradients are those of the magnetic state, whose order, uneven filling of the orbitals or slight distortion can give a site a gradient or an asymmetry that the structure's symmetry forbids. Where it makes a site's atoms differ, the largest is given. An NQR line leaves out the hyperfine field of that order, which would split it.", "The remaining notes are on the crystal's structure and ground state.", "A partly filled 5f shell has several states in r²SCAN, and a calculation can end in one that is up to 0.1 eV per atom above the lowest, with another gap and another ranking of the magnetic orders.", "The ground state's moments on neptunium are the spins alone, without the orbital moments that spin–orbit coupling brings. The real moments on neptunium, and their order, may be quite different, or they may vanish.", "r²SCAN puts the filled 5f levels of neptunium too high and the empty ones too low, so the real gap may be much wider than r²SCAN's.", "With spin–orbit coupling a gap in r²SCAN+rVV10 is usually too narrow, so it needn't be nearer the real one than the gap without.", "r²SCAN+rVV10 can choose the wrong magnetic order, or give one to a crystal that really has none."], "caution": "The crystal's structure or ground state is in some doubt; see the notes after the results.", "structure": {"cell": {"a": 8.56, "c": 24.082}, "sites": [["Cs", "3a", 0, 0, 0], ["Cs", "9e", 0.5, 0, 0], ["La", "9d", 0.5, 0, 0.5], ["Np", "3b", 0, 0, 0.5], ["S", "6c", 0, 0, 0.2301], ["S", "18h", 0.1638, 0.8362, 0.5625]], "relaxed_in": "r²SCAN+rVV10", "starting_structure": "a calculated one from the Alexandria database"}, "values": {"sites": {"Cs1": {"Vzz_1e21_V_per_m2": -13.3, "asymmetry": 0.0, "isotope": "133Cs", "quadrupole_coupling_size_MHz": 1.1, "highest_NQR_line_MHz": 0.237}, "Cs2": {"Vzz_1e21_V_per_m2": -14.4, "asymmetry": 0.07, "isotope": "133Cs", "quadrupole_coupling_size_MHz": 1.19, "highest_NQR_line_MHz": 0.255}, "La": {"Vzz_1e21_V_per_m2": 6.84, "asymmetry": 0.14, "Vzz_axis": "at 63° to its shortest bond (to S)", "isotope": "139La", "quadrupole_coupling_size_MHz": 34.1, "highest_NQR_line_MHz": 7.29}, "Np": {"Vzz_1e21_V_per_m2": null}, "S1": {"Vzz_1e21_V_per_m2": 0.47, "asymmetry": 0.0, "isotope": "33S", "quadrupole_coupling_size_MHz": 0.797, "highest_NQR_line_MHz": 0.399}, "S2": {"Vzz_1e21_V_per_m2": 0.67, "asymmetry": 0.65, "isotope": "33S", "quadrupole_coupling_size_MHz": 1.13, "highest_NQR_line_MHz": 0.605}}}, "ground_state": {"method": "r²SCAN+rVV10", "program": "dft", "energy_above_hull_meV_per_atom": 2, "magnetic_order": "ferromagnetic", "kind_of_order_is_decided_in_this_method": false}, "notes_on_the_results": {"notes": ["In 10²¹ V/m², Vzz comes out as +17.5 (asymmetry 0.00) at Np. That isn't given as a value, since the f shell may be partly filled, and this calculation can't be relied on for which of its orbitals are filled.", "Among the atoms of La, Vzz lies along 3 different directions.", "The remaining notes are on the crystal's structure and ground state.", "The magnetic order is undecided, since the lowest states are too close to rank with confidence.", "The gap depends on the order: in r²SCAN+rVV10 and on the same k-points, another state, with opposed spins and no net moment, has a gap that is 0.08 eV wider."]}, "run_times": {"this_property": ["r²SCAN+rVV10 single point with electric field gradients (16 atoms, 256 k-points, spin-polarised): 90 s on 16 vCPUs (Intel Xeon)."]}}